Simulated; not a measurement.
{"formula": "Cr3(P2O7)2", "space_group": "P-1", "property": "magnetic ground state among collinear orders", "method": {"name": "r²SCAN+U (U = 1 eV on Cr)", "program": "dft", "known_error": "On oxides and halides with a U in our tests, it told rightly whether a magnet has a net moment or is an antiferromagnet in 158 of 184, missed measured ordered moments by 0.3 μB on average, and gave an order to 10 of 11 that really have none. Its competing phases and elements may have used one too. Put on one zero, their energies agreed within 0.13 meV per atom in nine of ten, but about one magnetic run in fifty ended in another state."}, "notes": ["The moments are spins alone, and a site's is that within a sphere whose radius is about 0.4 of its atom's shortest bond.", "A label such as Cr1 counts that element's sites, in the structure's order.", "In our tests on oxides, the gap in r²SCAN with a U missed measured ones by 0.5 eV on average, and was about as often too wide as too narrow."], "caution": "Some of these results are doubtful; see the notes after them.", "values": {"magnetic_order": "ferrimagnetic", "kind_of_order_is_decided_in_this_method": false, "net_moment_μB_per_formula_unit": 2.0, "magnetisation_T": 0.099, "site_moments_μB": {"Cr1": 2.42, "Cr2": 2.42, "Cr3": 2.41, "Cr4": -3.05}, "list_of_orders": [{"order": "spins opposed in all of the Cr2–Cr4 pairs at 3.12 Å, all of the Cr3–Cr4 pairs at 3.96 Å, all at 3.99 Å and none of the Cr2–Cr4 pairs at 4.67 Å", "energy_meV_per_magnetic_atom": -2.3}, {"order": "spins opposed in all of the Cr2–Cr4 pairs at 3.12 Å, all of the Cr3–Cr4 pairs at 3.96 Å, none at 3.99 Å and all of the Cr2–Cr4 pairs at 4.67 Å", "energy_meV_per_magnetic_atom": -2.3}, {"order": "spins opposed in all of the Cr2–Cr4 pairs at 3.12 Å, all of the Cr3–Cr4 pairs at 3.96 Å, none at 3.99 Å and none of the Cr2–Cr4 pairs at 4.67 Å", "energy_meV_per_magnetic_atom": -2.2}, {"order": "the ground state's order (spins opposed in all of the Cr2–Cr4 pairs at 3.12 Å, all of the Cr3–Cr4 pairs at 3.96 Å, all at 3.99 Å and all of the Cr2–Cr4 pairs at 4.67 Å)", "energy_meV_per_magnetic_atom": -2.1}, {"order": "parallel spins", "energy_meV_per_magnetic_atom": 0}]}, "structure": {"cell": {"a": 4.726, "b": 7.894, "c": 12.695, "alpha": 89.66, "beta": 89.63, "gamma": 87.74}, "sites": [["Cr", "1a", 0, 0, 0], ["Cr", "1h", 0.5, 0.5, 0.5], ["Cr", "2i", 0.2126, 0.9897, 0.7633], ["Cr", "2i", 0.2663, 0.4911, 0.7306], ["P", "2i", 0.001, 0.7535, 0.5615], ["P", "2i", 0.2601, 0.2625, 0.1563], ["P", "2i", 0.2677, 0.7947, 0.3489], ["P", "2i", 0.474, 0.2506, 0.9373], ["O", "2i", 0.018, 0.7986, 0.2738], ["O", "2i", 0.0234, 0.876, 0.6501], ["O", "2i", 0.0899, 0.4001, 0.2086], ["O", "2i", 0.0942, 0.0965, 0.1399], ["O", "2i", 0.1503, 0.8412, 0.464], ["O", "2i", 0.1795, 0.5877, 0.5838], ["O", "2i", 0.2257, 0.7962, 0.0329], ["O", "2i", 0.2962, 0.2915, 0.4656], ["O", "2i", 0.3118, 0.0872, 0.9083], ["O", "2i", 0.3135, 0.3249, 0.0384], ["O", "2i", 0.395, 0.6112, 0.3624], ["O", "2i", 0.4415, 0.3824, 0.8543], ["O", "2i", 0.4558, 0.7801, 0.7925], ["O", "2i", 0.4882, 0.9192, 0.3224]], "relaxed_in": "r²SCAN+U (U = 1 eV on Cr)", "starting_structure": "a calculated one from the Materials Project"}, "ground_state": {"method": "r²SCAN+U", "program": "dft", "energy_above_hull_meV_per_atom": 6}, "notes_on_the_results": {"notes": ["By their coarse meshes of k-points, the list's energies can be several meV off.", "The magnetic order is undecided, since the lowest states are too close to rank with confidence. One of them has opposed spins and no net moment, and the values are for another. Spins are opposed in all of the Cr2–Cr4 pairs at 3.12 Å and in none of the Cr1–Cr3 pairs at 3.16 Å.", "No state is clearly lower than this one, of those found from 42 collinear starts. The list's distances and energies, per Cr, are from rougher runs with fewer k-points, on the structure relaxed from parallel spins. With the full k-points, and relaxed only where that promised a gain, this state lies 2.1 meV per Cr below parallel spins. Relaxing this order promised next to no gain, so its structure is the one to which the parallel start relaxed. The gap depends on the order: in r²SCAN+U and on the same k-points, another state, with opposed spins and no net moment, has a gap that is 0.09 eV wider. The list leaves out further states, from −1.9 up.", "The electrons with a U may settle in several states, and this is the lowest that a search found in this cell."]}}